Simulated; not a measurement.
{"formula": "Rb4OBr2", "space_group": "I4/mmm", "property": "infrared spectrum", "method": {"name": "r²SCAN+rVV10, from the harmonic vibrations at Γ and the Born charges, with the response to a field in r²SCAN", "program": "dft", "known_error": "In our tests of r²SCAN on 200 measured infrared and Raman lines of 41 crystals, half of the frequencies were within 1.6% and nine in ten within 7%, soft ones worst, but no intensity was compared with a measurement."}, "notes": ["By symmetry, the optical modes are 2A1g + 2Eg, seen in Raman spectra alone; 3A2u + 4Eu, seen in infrared spectra alone; and B2u, seen in neither.", "Only a few kinds of bond are examined in naming a mode's motion, so it may also stretch others.", "The lines are at their harmonic, transverse frequencies. Stability away from Γ wasn't calculated. Intensities are areas, averaged over directions and for a mole of the formula as it's written. A relative one has the largest as 100, and is null where symmetry forbids the line. Brackets give the direction of the field that is absorbed. Only the main shares of the kinetic energy are given."], "caution": "The crystal's structure or ground state is in some doubt; see the notes after the results.", "structure": {"cell": {"a": 5.376, "c": 17.127}, "sites": [["Rb", "4c", 0, 0.5, 0], ["Rb", "4e", 0, 0, 0.1555], ["O", "2a", 0, 0, 0], ["Br", "4e", 0, 0, 0.3584]], "relaxed_in": "r²SCAN+rVV10", "starting_structure": "a measured one from the Crystallography Open Database"}, "values": {"infrared_active_lines": 7, "strongest_line_cm-1": 238, "its_intensity_km_per_mol": 672, "total_intensity_km_per_mol": 1276, "highest_polar_longitudinal_frequency_cm-1": 302, "lines": [{"frequency_cm-1": 30, "symmetry": "Eu (⊥ c)", "relative_intensity": 4, "raman_active": false, "kinetic_energy": "Rb 83%, Br 17%"}, {"frequency_cm-1": 41, "symmetry": "Eg", "relative_intensity": null, "raman_active": true, "kinetic_energy": "Rb 90%"}, {"frequency_cm-1": 46, "symmetry": "B2u", "relative_intensity": null, "raman_active": false, "kinetic_energy": "Rb 100%"}, {"frequency_cm-1": 51, "symmetry": "Eg", "relative_intensity": null, "raman_active": true, "kinetic_energy": "Br 90%"}, {"frequency_cm-1": 61, "symmetry": "Eu (⊥ c)", "relative_intensity": 16, "raman_active": false, "kinetic_energy": "Br 51%, Rb 49%"}, {"frequency_cm-1": 82, "symmetry": "A2u (∥ c)", "relative_intensity": 8, "raman_active": false, "kinetic_energy": "Br 51%, Rb 49%"}, {"frequency_cm-1": 84, "symmetry": "A1g", "relative_intensity": null, "raman_active": true, "kinetic_energy": "Br 99%"}, {"frequency_cm-1": 86, "symmetry": "Eu (⊥ c)", "relative_intensity": 9, "raman_active": false, "kinetic_energy": "Rb 85%"}, {"frequency_cm-1": 96, "symmetry": "A2u (∥ c)", "relative_intensity": 2, "raman_active": false, "kinetic_energy": "Rb 80%, Br 17%"}, {"frequency_cm-1": 110, "symmetry": "A1g", "relative_intensity": null, "raman_active": true, "kinetic_energy": "Rb 99%"}, {"frequency_cm-1": 238, "symmetry": "Eu (⊥ c)", "relative_intensity": 100, "raman_active": false, "kinetic_energy": "O 83%, Rb 17%", "motion": "stretches Rb–O"}, {"frequency_cm-1": 251, "symmetry": "A2u (∥ c)", "relative_intensity": 51, "raman_active": false, "kinetic_energy": "O 94%", "motion": "stretches Rb–O"}]}, "ground_state": {"method": "r²SCAN+rVV10", "program": "dft", "energy_above_hull_meV_per_atom": 17, "magnetic_order": "none"}, "notes_on_the_results": {"notes": ["The Born charges, as means over directions and each element's atoms, are 1.17 for Rb, −2.32 for O and −1.17 for Br. A line's dipole needn't follow from the mean Born charges, since their principal values run from 0.89 to 1.42 for Rb.", "The remaining notes are on the crystal's structure and ground state.", "At its size, the gap in r²SCAN+rVV10 is typically 20 to 40% too narrow, by our tests, and can be under half the real one."]}, "run_times": {"this_property": ["r²SCAN+rVV10 finite-difference Γ-point phonons with their ground state, 2 runs (7 atoms): 21 s (100 k-points) and 88 s (392 k-points) on 16 vCPUs (Intel Xeon).", "r²SCAN DFPT permittivity and Born charges with their ground state (7 atoms, 100 k-points, further k-points of its own for the field's response): 47 s on 4 vCPUs (Intel Xeon 6975P-C).", "Together these used 32 vCPU-minutes."]}}